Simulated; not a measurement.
{"formula": "Ti3Sb", "space_group": "I4/mcm", "property": "orbital make-up of the electronic states", "method": {"name": "r²SCAN, with Löwdin's projections of the states", "program": "our DFT code", "known_error": "In our tests on 61 crystals, our DFT code and VASP agreed within 0.05 eV on a centre and 1 point on a share nine times in ten, but another choice of orbitals often changes a share by 10 to 60% of itself, and typically moves a centre by 0.1 eV, or by 0.3 for an early metal's d and 0.7 for a metal's p."}, "notes": ["Our DFT code projects the states on free atoms' orbitals, made orthogonal by Löwdin's method, and our own script averages over energy, so counts and shares are approximate.", "A shell's centre is the mean energy of the middle 80% of its filled states, over all its element's atoms, and its marks are the means around their 10% and 90% points. Its count includes its share of the bonds, so a formally empty shell has one too.", "Energies are from the Fermi level, and states are counted down to −17 eV. A shell may have gaps between its marks, so its centre is a mean and needn't be a level. Weight in a distant band can pull a mark far out, and the centre too.", "Densities of states are of both spins, and are converged to about 5%, except beside narrow peaks and in dips. Those at the Fermi level are averaged over about 0.1 eV, so beside a steep edge they take in its tail.", "The rest of the states lies in shells that aren't named, such as most elements' outer s, or in no orbital, as between the atoms. Most metals' empty p shells aren't projected on, so their neighbours' counts and shares take in part of that weight.", "These states are calculated without spin–orbit coupling, which would split Sb 5p.", "The remaining notes are on the crystal's structure and ground state.", "A real form can lie above another if it is made at high pressure or temperature. DFT can also misrank two forms, as r²SCAN puts rutile above anatase, and hcp Co above bcc."], "caution": "The crystal's structure or ground state is in some doubt; see the notes after the results.", "values": {"filled_shells": {"Ti 3d": {"electrons_per_atom": 3.0, "centre_eV": -1.26, "lower_mark_eV": -3.6, "upper_mark_eV": -0.3}, "Sb 5s": {"electrons_per_atom": 1.5, "centre_eV": -10.34, "lower_mark_eV": -11.1, "upper_mark_eV": -7.8}, "Sb 5p": {"electrons_per_atom": 3.8, "centre_eV": -3.76, "lower_mark_eV": -5.3, "upper_mark_eV": -1.9}}, "states_at_the_fermi_level_per_eV_per_atom": 0.72, "mean_states_per_eV_per_atom_in_ranges_from_the_fermi_level": {"−1.5 to 0 eV": 1.17, "−0.3 to 0 eV": 0.77, "0 to 0.3 eV": 0.86, "0 to 1.5 eV": 1.04}, "shares_at_the_fermi_level_percent": {"Ti 3d": 90, "Sb 5p": 2, "the rest": 7}, "states_at_the_fermi_level_per_eV_per_atom_of_its_element": {"Ti 3d": 0.87, "Sb 5s": 0.007, "Sb 5p": 0.065}}, "structure": {"cell": {"a": 10.545, "c": 5.236}, "sites": [["Ti", "4a", 0, 0, 0.25], ["Ti", "4b", 0, 0.5, 0.25], ["Ti", "16k", 0.0761, 0.2161, 0], ["Sb", "8h", 0.1623, 0.6623, 0]], "relaxed_in": "r²SCAN", "starting_structure": "a calculated one from the Materials Project"}, "ground_state": {"method": "r²SCAN", "program": "our DFT code", "energy_above_hull_meV_per_atom": 78, "magnetic_order": "antiferromagnetic", "kind_of_order_is_decided_in_this_method": false}, "notes_on_the_results": {"notes": ["Within 1.5 eV of the Fermi level the density of states, per eV and atom and averaged over about 0.1 eV, is highest (1.77) at −0.70 eV. It stays above half of that from −1.13 to −0.23 eV. Within 1.5 eV of the Fermi level it is lowest (0.67) at −0.10 eV.", "The remaining notes are on the crystal's structure and ground state.", "The crystal lies 78 meV per atom above another structure of this formula, a measured one (COD 1531827) in space group Pm-3n.", "The magnetic order is undecided, since the lowest states are too close to rank with confidence. Only some starts reach its moments, and DFT often gives such a metal moments that the real one lacks, so this one's may not be real."]}, "run_times": {"this_property": ["Our DFT code, r²SCAN single point with density of states (32 atoms, 112 k-points, 637-point k-mesh for the density of states, spin-polarised): 2.6 min on 16 vCPUs (AMD EPYC)."]}}